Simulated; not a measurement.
{"formula": "Rb2Tl2Se3", "space_group": "C2/m", "property": "relaxed structure and formation energy", "method": {"name": "r²SCAN+rVV10", "program": "our DFT code"}, "notes": ["A learned potential took the relaxation's first steps, and DFT finished it. No distortion of lower symmetry was looked for, except any that an order of spins or orbitals brings, so the crystal may be unstable against one.", "The values with spin–orbit coupling rest on a further run, with no atom moved. All the others leave it out. In our tests on six compounds, our DFT code and VASP differed by 0.01 eV per atom on average in the coupling's effect on the formation energy.", "The hull is built from a list of measured and predicted phases of these elements, in the same method. Most of those were relaxed by a learned potential and then loosely by DFT, which in a few left the potential's cell as it was.", "Without spin–orbit coupling, which lowers free atoms of Tl, Pb, Bi and Po, the cohesive energy is too high.", "A label such as Se1 counts that element's sites, in the structure's order.", "The formation energy is relative to bcc Rb, hcp Tl and trigonal Se.", "Our list of phases has no other structure of this formula, so none was compared."], "caution": "Some of these results are doubtful; see the notes after them.", "structure": {"cell": {"a": 16.483, "b": 4.578, "c": 7.827, "beta": 115.8}, "sites": [["Rb", "4i", 0.3962, 0, 0.1591], ["Tl", "4i", 0.1698, 0, 0.2998], ["Se", "2a", 0, 0, 0], ["Se", "4i", 0.2161, 0, 0.6935]], "relaxed_in": "r²SCAN+rVV10", "before_relaxation": {"source": "a calculated one from the Alexandria database", "space_group": "C2/m", "cell": {"a": 16.53, "b": 4.692, "c": 8.063, "beta": 115.28}, "sites": [["Rb", "4i", 0.3937, 0, 0.1523], ["Tl", "4i", 0.1679, 0, 0.3038], ["Se", "2a", 0, 0, 0], ["Se", "4i", 0.2178, 0, 0.6912]]}}, "values": {"formation_energy_eV_per_atom": -0.788, "energy_above_hull_meV_per_atom": 74, "cohesive_energy_eV_per_atom": 2.86, "band_gap_eV": 0.46, "gap_is_direct": false, "least_direct_gap_eV": 0.77, "density_g_per_cm3": 5.1, "volume_Å3_per_atom": 37.97, "magnetic_order": "none", "formation_energy_with_spin_orbit_eV_per_atom": -0.77, "band_gap_with_spin_orbit_eV": 0.45, "least_direct_gap_with_spin_orbit_eV": 0.75, "dimensions_of_bonding": 3, "is_polar": false, "nearest_neighbours_Å": {"Tl–Se": 2.76, "Rb–Se": 3.4}, "neighbours": {"Rb": "5 Se (2 at 3.40, 2 at 3.44 and 1 at 3.56 Å) [RbSe₅ square pyramid]", "Tl": "4 Se (1 at 2.76, 1 at 2.83 and 2 at 2.95 Å) [TlSe₄ tetrahedron, angles 96 to 128°]", "Se1": "2 Tl at 2.76 Å (180° apart) and 4 Rb at 3.40 Å", "Se2": "3 Tl (1 at 2.83 and 2 at 2.95 Å) and 3 Rb (2 at 3.44 and 1 at 3.56 Å)"}, "shortest_distances_of_other_pairs_Å": {"Tl–Tl": 3.85, "Rb–Tl": 3.99}, "lowest_mixture_of_other_formulas": [{"formula": "Rb3TlSe3", "space_group": "P2_1/c", "share_of_atoms": 0.5, "formation_energy_eV_per_atom": -1.076, "structure_is_from": "Alexandria"}, {"formula": "RbTlSe2", "space_group": "I4/mcm", "share_of_atoms": 0.286, "formation_energy_eV_per_atom": -0.816, "structure_is_by_analogy": true}, {"formula": "Tl2Se", "space_group": "P3", "share_of_atoms": 0.214, "formation_energy_eV_per_atom": -0.424, "structure_is_by_analogy": true}], "energy_above_that_mixture_meV_per_atom": 74}, "notes_on_the_results": {"notes": ["With a gap as narrow as this crystal's, r²SCAN+rVV10 can put the wrong valley lowest, as it does in Ge.", "Through its 4 Se, Tl shares edges with 2 Tl, and corners with 3 Tl (Tl–Se–Tl 102 to 180°). That count leaves out Rb.", "No moments survive from a start with parallel spins.", "The band gap is indirect, from a point near k = (0.75, 0.23, 0.1) to a point near k = (0.25, 0, 0.08). The least direct gap lies at a point near k = (0.33, 0, 0.13). Here k is in the reciprocal axes of the conventional cell.", "In r²SCAN+rVV10, a gap as narrow as this crystal's is often half the real one, or less."], "on_the_method": {"known_error": "On compounds with a large volume per atom in our tests, it missed measured formation enthalpies by 0.06 eV per atom and volumes by 1.7% on average. Its competing phases and elements may have used any of our builds. Put on one zero, their energies agreed within 0.13 meV per atom in nine of ten, but about one magnetic run in fifty ended in another state."}}, "run_times": {"relaxation_and_ground_state": ["The learned potential PET-MAD, first guess at the structure, which DFT may not use (7 atoms): 11 s on 4 vCPUs (AMD EPYC).", "Our DFT code, r²SCAN+rVV10 single point, 2 runs (7 atoms): 10 s (36 k-points, spin-polarised) and 12 s (48 k-points) on 4 vCPUs (Intel Xeon).", "Our DFT code, r²SCAN+rVV10 relaxation, 2 runs (7 atoms): 5 s (144 k-points, 4 steps) and 26 s (80 k-points, 7 steps) on 16 vCPUs.", "Our DFT code, r²SCAN+rVV10 single point with band energies, 2 runs (7 atoms, 96 k-points): 6 s (bands at 65 k-points) and 10 s (bands at 142 k-points) on 16 vCPUs.", "Our DFT code, r²SCAN+rVV10 single point with band energies (7 atoms, 96 k-points, bands at 22 k-points): 23 s on 4 vCPUs (Intel Xeon).", "Our DFT code, r²SCAN+rVV10+SOC single point with band energies (7 atoms, 48 k-points, bands at 14 k-points): 13 s on 16 vCPUs (Intel Xeon).", "Together these used 20 vCPU-minutes."]}}